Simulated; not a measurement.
{"formula": "Y6Se3S2", "space_group": "R-3m", "property": "band gap", "method": {"name": "HSE06, without phonons or spin–orbit coupling", "program": "dft", "known_error": "In our tests HSE06 closed several narrow gaps, of up to 0.3 eV, and an optical one of 0.75 eV. A zero can also be false where the real crystal has a lower symmetry."}, "notes": ["The calculation keeps the crystal's symmetry, so it could miss a gap that needs orbitals or charges to order, or atoms to pair."], "caution": "The crystal's structure or ground state is in some doubt; see the notes after the results.", "structure": {"cell": {"a": 3.945, "c": 58.487}, "sites": [["Y", "6c", 0, 0, 0.0896], ["Y", "6c", 0, 0, 0.1915], ["Y", "6c", 0, 0, 0.3617], ["Se", "3a", 0, 0, 0], ["Se", "6c", 0, 0, 0.2745], ["S", "6c", 0, 0, 0.4484]], "relaxed_in": "r²SCAN+rVV10", "starting_structure": "a calculated one from the Alexandria database"}, "values": {"band_gap_eV": 0.0}, "ground_state": {"method": "r²SCAN+rVV10", "program": "dft", "energy_above_hull_meV_per_atom": 14, "band_gap_eV": 0.0, "magnetic_order": "none"}, "notes_on_the_results": {"notes": ["The remaining notes are on the crystal's structure and ground state.", "Another structure of this formula, one built by analogy with a form of Y₆C₃S₂, in space group C2/m, lies 7 meV per atom below the crystal."]}, "run_times": {"this_property": ["HSE06 single point with band energies (11 atoms, 64 k-points, bands at 12 k-points): 2.5 min on 16 vCPUs (AMD EPYC)."]}}